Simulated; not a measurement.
{"formula": "Y2Si2O7", "space_group": "P2_1/m", "property": "point defect", "of": {"defect": "C on O's site", "site": ["O", "2e", 0.9897, 0.25, 0.3354]}, "method": {"name": "r²SCAN supercell at one k-point, searched from several starting structures in PBEsol, relaxed in VASP, given its energies by single points in our DFT code, corrected for its size, and set against HSE06's band edges", "program": "VASP 6.6.1 for the supercells' structures, with our DFT code for their energies, our DFT code for the band edges and the permittivity, and pydefect 0.10.1 for the correction", "known_error": "Twenty-four acceptors' levels were 0.26 eV from measured ones on average, and mostly too deep, and localised holes were up to 0.8 eV too deep; formation energies were 0.5 eV off for Schottky and Frenkel pairs, nearly all in halides, and a like calculation of neutral oxygen vacancies was 0.8 eV off. All those tests but the oxygen vacancies' had VASP's energies for the supercells, and not our DFT code's. The cells weren't relaxed again in our DFT code, which would usually change the energies only slightly. A capture's relaxation and emission peak are more sensitive to that."}, "notes": ["The remaining notes are on the crystal's structure and ground state.", "A real form can lie above another if it is made at high pressure or temperature. DFT can also misrank two forms, as r²SCAN puts rutile above anatase, and hcp Co above bcc.", "The gap in r²SCAN is typically 20 to 30% too narrow, by our tests."], "caution": "Some of these results are doubtful; see the notes after them.", "values": {"host_band_gap_eV": 7.07, "stable_charges": [4, 2, 0, -1, -2], "further_charges_may_be_stable": true, "transition_levels": [{"charges": "+4/+2", "above_valence_band_eV": 2.72, "below_conduction_band_eV": 4.35}, {"charges": "+2/0", "above_valence_band_eV": 2.84, "below_conduction_band_eV": 4.23}, {"charges": "0/-1", "above_valence_band_eV": null, "below_conduction_band_eV": null}, {"charges": "-1/-2", "above_valence_band_eV": 4.5, "below_conduction_band_eV": 2.57, "kind": "hole localised at the defect"}], "formation_energy_with_fermi_level_at_valence_band_top_eV": {"+4": null, "+3": -3.63, "+2": null, "+1": 2.09, "0": 4.49, "-1": 7.96, "-2": 12.47}, "formation_energy_with_fermi_level_in_mid_gap_eV": 4.43, "growth_for_these_energies": {"favours_the_defect": "most", "chemical_potentials_from_elements_at_0_K_eV": {"C": 0.0, "O": -4.33}, "in_equilibrium_with": ["elemental C", "solid Y₂SiO₅ from the Materials Project", "solid SiC from the Materials Project"]}, "unpaired_electrons": {"+4": 0, "+2": null, "0": 2, "-1": 1, "-2": 0}}, "structure": {"cell": {"a": 5.039, "b": 8.074, "c": 7.342, "beta": 108.82}, "sites": [["Y", "4f", 0.2296, 0.0079, 0.2521], ["Si", "2e", 0.1532, 0.25, 0.5732], ["Si", "2e", 0.7131, 0.25, 0.1326], ["O", "2e", 0.4279, 0.25, 0.1856], ["O", "2e", 0.9288, 0.25, 0.6872], ["O", "2e", 0.9897, 0.25, 0.3354], ["O", "4f", 0.2173, 0.5847, 0.9663], ["O", "4f", 0.3305, 0.0805, 0.5934]], "relaxed_in": "r²SCAN", "starting_structure": "a calculated one from the Materials Project"}, "ground_state": {"method": "r²SCAN", "program": "our DFT code", "energy_above_hull_meV_per_atom": 6, "magnetic_order": "none"}, "notes_on_the_results": {"notes": ["Charges from +4 to −2 were calculated, in a supercell of 66 atoms whose images lie 9.5 Å apart. There, at one mean-value k-point, away from Γ, VASP relaxed 28 defect structures with PBEsol, and then, with r²SCAN, the best at each charge that the defect held. A relaxation stops, often at its first step in the second functional, once it is predicted to gain under 4 meV more in the first or 8 meV in the second, and that gain is counted. One that runs out of steps may have up to 50 meV left. The size correction (after Kumagai and Oba) uses a static permittivity of 8.8 to 10.1 by axis. Of three sites it is on the one that is lowest at a charge of −2, by 0.63 and 1.19 eV in PBEsol. Its other charges were started only there, and on another site its levels may differ. Of the five sites that O has, only three were calculated.", "Aligned by the mean electrostatic potential, HSE06's valence-band top lies 0.82 eV below r²SCAN's, and its conduction-band bottom 0.27 eV above r²SCAN's, whose gap is 5.98 eV with the supercell's settings. Unless it is said below, a deep level stays put while those edges move, so its depth changes by that edge's shift.", "The formation energies and levels are from single points in our DFT code with r²SCAN, at the same k-point, on the structures that VASP relaxed: the perfect cell's and the defect's at charges of +4, +3, +2, +1, 0, −1 and −2, and also as the trapped hole distorts it. The elements' energies are our DFT code's too, as the chemical potentials are. The structures, the spins, the orbitals that decide which states count and the relaxation that follows a capture are VASP's. So are r²SCAN's own gap and band edges above, and the energy by which the perfect crystal traps a carrier, which therefore compares only roughly with the energies here.", "The level (+4/+2) takes more than one electron at once (negative U), and there the charge +3 lies 0.28 eV higher. The level (+2/0) takes more than one electron at once (negative U), and there the charge +1 lies 0.44 eV higher. The level (0/−1) isn't settled, since if the localised hole comes out too deep, it comes out too near the valence band. The crossing (0/−2) doesn't depend on that, and lies 3.99 eV above the valence-band top. At the level (−1/−2) the hole is localised on and around one C (one with 2 Si and 2 Y neighbours). Its energy is taken from the orbital that it empties, in the distorted cell with that orbital filled, since r²SCAN would spread it out, and moves with the valence-band top from r²SCAN to HSE06. In our tests holes that spread this far over their neighbours came out 0.2 to 0.3 eV too deep in a cell of the usual size.", "At a charge of −2, it has 2 Si at 1.71 Å and 2 Y at 2.31 Å, where O had 2 Si at 1.68 Å and 2 Y at 2.48 Å. At a charge of 0, with two unpaired electrons and 60% of the atoms' spin on one C, it has 2 Si at 1.79 Å and 2 Y at 2.67 Å, where O had 2 Si at 1.68 Å and 2 Y at 2.48 Å, and lies 0.3 Å off the site. At a charge of +2, it has 1 O at 1.27 Å and 1 Si at 1.86 Å, where O had 2 Si at 1.68 Å and 2 Y at 2.48 Å (of which 2 Y are now 2.91 to 3.03 Å away and 1 Si is now 1.88 Å away), and lies 0.4 Å off the site, and one Si atom has moved 1.4 Å off its site. At a charge of +4, it has 2 O at 1.23 to 1.41 Å, where O had 2 Si at 1.68 Å and 2 Y at 2.48 Å (of which 2 Y are now 3.02 to 3.50 Å away and 2 Si are now 2.02 to 2.49 Å away), and lies 1.0 Å off the site, and one Si atom has moved 2.0 Å off its site. At a charge of −1 the defect has the localised hole. 42% of its orbital is on one C, with 34% in all on two Y nearby. The C's 2 bonds to Si, of 1.71 Å, lengthen by 0.04 Å, and its 2 bonds to Y, of 2.31 Å, lengthen by 0.12 Å.", "By this method a hole also traps itself in the perfect crystal, by 1.05 eV, so no more than the rest of its depth binds it to the defect.", "These numbers aren't settled, and are only for information. Counted from the valence-band top, the runs put the level (0/−1) at 3.48 eV.", "O₂ is taken as no richer than at 1000 K and 1 bar, and all else is at 0 K. With the Fermi level near enough to the valence-band top, or less than 0.84 eV below the conduction-band bottom, its energy is below zero, so it would form until it had pushed the Fermi level back.", "The size correction reaches 2.9 eV, so the energy at a charge of +4 is less sure. The charge −1 may not be stable, since its hole moves with a band edge that may lie far beyond HSE06's. No charge more positive than +4 was calculated, though it may reach one, so a level may be missing, and the formation energy too high. Each charge's spin was chosen at a k-point that splits degenerate levels, and in PBEsol unless another came close there, so a higher one may be the true one. Only the nearest neighbours are listed, so longer bonds may be left out. HSE06 often makes so wide a gap too narrow, by a few tenths of an eV or, in the widest, by over 2 eV, so levels may lie further from one edge or both than is given, and one just inside the true gap may be missed. The edges' error also passes into the formation energies of charged states, and of those with a shallow or localised carrier.", "At one or more charges, the potentials at the distant atoms, on which the correction for the supercell's size is aligned, disagree among themselves. So that correction is unusually uncertain there, and the values that it's likeliest to spoil aren't given.", "With two or more holes, this defect may have a lower structure than the search found, since the atoms around it can then bond or move in more ways than were tried. So the values that this is likeliest to change aren't given, and the others are for the structures that were found.", "The remaining notes are on the crystal's structure and ground state.", "The crystal lies 6 meV per atom above another structure of this formula, a measured one (COD 2013549) in space group C2/m."]}, "run_times": {"this_property": ["Our DFT code, r²SCAN single point, 10 runs: from 6 s (22 atoms, 36 k-points) to 48 s (66 atoms, 1 k-point, charged cell) on 4 vCPUs, summing to 4.7 min.", "Our DFT code, HSE06 single point with band energies (22 atoms, 24 k-points, bands at 1 k-point): 43 s on 16 vCPUs (AMD EPYC).", "Our DFT code, r²SCAN single point with band energies, 2 runs (22 atoms, 72 k-points): 31 s (bands at 4 k-points) and 38 s (bands at 13 k-points) on 4 vCPUs (Intel Xeon).", "Our DFT code, r²SCAN DFPT Γ-point phonons, permittivity and Born charges with their ground state (22 atoms, 36 k-points, further k-points of its own for the field's response): 3.3 min on 4 vCPUs (Intel Xeon Platinum 8259CL).", "pydefect, finite-size charge corrections, 38 runs: 2 to 5 s each on 4 vCPUs, summing to 1.9 min.", "Its runs, timed or not, include those on the perfect crystal, and any on an element, but not those behind its hull of competing phases."]}}